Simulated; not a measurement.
{"title": "HCl replacing OH on (*O)₂Si(OH)₂, on α-quartz SiO₂(0001) with 9.7 geminal silanols per nm²", "sort": "exchange of an end group", "process": "chemical etching, by neutral molecules or atoms in a vacuum, with no ions, light or solvent", "equation": "(*O)₂Si(OH)₂ + HCl(g) → (*O)₂SiCl(OH) + H₂O(g)", "notation": "A star marks an atom that is bound to the rest of the solid, a dot a dangling bond, and (g) one molecule or atom in the gas.", "surface": "α-quartz SiO₂(0001) with 9.7 geminal silanols per nm².", "molecules": ["HCl, hydrogen chloride"], "series": [{"series": "A molecule breaks one of a surface atom's bonds (the proton's relay: none; the surface: α-quartz SiO₂(0001) with 9.7 geminal silanols per nm²; the site: 1; the bond: to OH; the atom's end groups: (OH)₂; the atom's bonds to the solid: 2)", "what_changes": "the etchant", "here": "HCl"}, {"series": "A molecule breaks one of a surface atom's bonds (the etchant: HCl; the surface: α-quartz SiO₂(0001) with 9.7 geminal silanols per nm²; the site: 1; the bond: to OH; the atom's end groups: (OH)₂; the atom's bonds to the solid: 2)", "what_changes": "the proton's relay", "here": "none"}, {"series": "A molecule breaks one of a surface atom's bonds (the etchant: HCl; the proton's relay: none; the surface: α-quartz SiO₂(0001) with 9.7 geminal silanols per nm²; the site: 1; the atom's bonds to the solid: 2; the kind of bond: an end group's)", "what_changes": "the atom's end groups", "here": "(OH)₂, bond to OH"}, {"series": "A molecule breaks one of a surface atom's bonds (the etchant: HCl; the proton's relay: none; the atom's end groups: (OH)₂; the atom's bonds to the solid: 2; the kind of bond: an end group's)", "what_changes": "the surface and its site", "here": "α-quartz SiO₂(0001) with 9.7 geminal silanols per nm²; site 1; (*O)₂Si(OH)₂; bond to OH"}], "method": {"slab": "The slab was cut from the bulk crystal, with five planes of Si. Its lowest layers are held at the bulk's places, and their cut bonds are capped with OH. Its top was annealed with the learned potential PET-MAD-S 1.6, and r²SCAN+rVV10 then chose among several forms. For this record DFT relaxed all but the 56 held atoms of the slab's 147 (Si₃₅H₂₈O₈₄), in a periodic cell of 12.88 by 12.88 Å at 120° (1.44 nm²) that is 25 Å high.", "dft": "Plane-wave PAW DFT, with a cutoff of 540 eV (around which the plane waves fade out), the Γ point alone, Gaussian smearing of 0.01 eV and a dipole correction. Each gas is one molecule in a box, at the same cutoff. Structures were converged on r²SCAN+rVV10's own forces, to 0.03 eV/Å unless a doubt says otherwise, by our optimiser, in which a learned potential only chooses the next point. Each energy is then a single point with a search for lower electronic states, magnetic ones included. The values in HSE06-D3(BJ), rev-vdW-DF2, RPBE and ωB97M-V are such single points on r²SCAN+rVV10's structures, and not those methods' own minima or saddles. RPBE has no dispersion term, so can put a state that dispersion binds, as it does a large adsorbed molecule, far too high.", "search": "Paths were searched with the potential PET-MAD (PET-MAD-S 1.6, learned from r²SCAN without spin), with D3(BJ) added. From 2 choices of reacting atoms it relaxed 177 poses with the bonds half made, tried to climb from 31 of them to saddles, and drove the bonds from 16 other starts, and found 28 paths, repeats included. 5 of the lowest paths were then tried in DFT. The record gives one that runs downhill from the gas if there is one, and otherwise the lowest, preferring those without side reactions. Each saddle has a negative curvature in DFT, and was followed down on both sides. A lower path, or another reaction altogether, may exist. Any barrier between the gas and the path's start wasn't searched for in DFT. Beside those counts, a second search from 40 new starts, with another learned potential, offered DFT two further paths. The lowest product was also sought by a second search, from new starts.", "clusters": "A value “on a cluster” is the slab's in ωB97M-V, plus the named method's less ωB97M-V's on H5ClO4Si, which is cut from each structure around the reacting atoms, with H on its 2 cut bonds. A gas is its own cluster. Those runs are the DFT code's, all-electron and scalar-relativistic, with the functionals in x2c-TZVPPall with added diffuse functions, and with no counterpoise correction. CCSD(T) is on restricted Hartree–Fock orbitals, with a frozen core and frozen natural orbitals, in x2c-TZVPPall, and MP2 adds the step to x2c-QZVPPall with diffuse functions, without extrapolating. Whatever the cluster leaves out, such as most of a molecule's binding by dispersion, stays the hybrid's. As a test of the cut, the change from r²SCAN+rVV10 to ωB97M-V in the barrier differs by 0.01 eV between cluster and slab, or 1% of that value.", "zero_point_terms": "They are harmonic, from the vibrations of 10 atoms at and around the reacting bonds, with all the others held.", "warnings": "The optimiser's points go through the program's interface for dynamics, which can warn of a trajectory's energy whenever the search jumps to an unrelated structure. A real change of electronic state at a given structure shows against its single point, and is then listed as a doubt."}, "known_errors": ["Where 17 saddles from the same search were set against experiments, mostly for small molecules on silicon and metals, r²SCAN+rVV10's energy from the gas was off by 0.38 eV on average (70% of their mean size), and too low in 16. Against seven measured activation energies of eliminations from silanes, halodisilanes and germanes in the gas, r²SCAN+rVV10 with zero-point terms was off by 0.18 eV on average (8%), and missed our mark on the changes between like reactions (0.28 eV off, or about 100% of their mean size). On those molecules ωB97M-V (7%) and CCSD(T) (5%) met our marks. The highest step of one atom's removal didn't predict the measured activation energies of eight whole etches of Si and SiO₂, and missed our mark. Three of those, all by halogens or their atoms, had a stage for which no path to a stable product was found, and the other five were off by 0.8 eV on average (about 80%).", "In a random 44 steps with a whole barrier, a harder search from another seed moved that by a mean 0.04 eV (3%), and lowered no highest saddle by over 0.05 eV, but in two it found only a barrier 0.3 or 0.5 eV (5 or 48%) higher. Of eight with a partial or stray path, it lowered one by 1.05 eV (75% of those barriers' mean). Of 11 with no barrier, it gave a saddle in one. ", "Energies are electronic ones, extrapolated to no smearing, with no zero-point, thermal or entropy terms and no spin–orbit coupling. They hold for this slab and coverage, and the slab's size wasn't varied for this case."], "doubts": ["Some of these results are doubtful; see the notes after them."], "reacting_bonds": {"mechanism_searched": "The reacting Si atom gains Cl, and the O atom from which it parts gains H.", "site_and_mechanism": "directly", "bonds_to_form": ["Si85–Cl148", "O120–H149"], "bonds_to_break": ["Cl148–H149", "Si85–O120"]}, "outcome": "One saddle was found on the path.", "values": [{"quantity": "barrier", "definition": "The energy of the saddle less that of the adsorbed complex. The path itself starts 0.16 eV above the latter, and no barrier between those two was calculated.", "eV": {"r²SCAN+rVV10": 1.01, "CCSD(T) on a cluster": 1.09, "HSE06-D3(BJ)": 1.04, "rev-vdW-DF2": 1.08, "RPBE": 1.3, "ωB97M-V": 0.97}, "agreement": "The slab's 4 methods with dispersion span 0.11 eV, or 11% of r²SCAN+rVV10's value.", "zero_point_term_to_add_eV": {"r²SCAN+rVV10": 0.11}}, {"quantity": "saddle's energy from the gas", "definition": "The energy of the saddle less that of the reactants apart. It's negative where the saddle lies below the gas's level.", "eV": {"r²SCAN+rVV10": 0.7, "CCSD(T) on a cluster": 0.91, "HSE06-D3(BJ)": 0.71, "rev-vdW-DF2": 0.78, "RPBE": 1.28, "ωB97M-V": 0.78}, "agreement": "The slab's 4 methods with dispersion agree on the sign, and span 0.08 eV, or 11% of r²SCAN+rVV10's value. RPBE, without dispersion, has the same sign as r²SCAN+rVV10.", "zero_point_term_to_add_eV": {"r²SCAN+rVV10": 0.16}}, {"quantity": "reverse barrier", "definition": "The energy of the saddle less that of the path's end.", "eV": {"r²SCAN+rVV10": 0.76, "CCSD(T) on a cluster": 0.82, "HSE06-D3(BJ)": 0.83, "rev-vdW-DF2": 0.82, "RPBE": 1.03, "ωB97M-V": 0.74}, "agreement": "The slab's 4 methods with dispersion span 0.09 eV, or 12% of r²SCAN+rVV10's value.", "zero_point_term_to_add_eV": {"r²SCAN+rVV10": 0.03}}, {"quantity": "adsorption energy", "definition": "The energy of the adsorbed complex less that of the reactants apart. It's negative where the gas binds, before it reacts. Only places near the reacting sites were searched.", "eV": {"r²SCAN+rVV10": -0.31, "CCSD(T) on a cluster": -0.18, "HSE06-D3(BJ)": -0.33, "rev-vdW-DF2": -0.29, "RPBE": -0.02, "ωB97M-V": -0.19}, "agreement": "The slab's 4 methods with dispersion agree on the sign, and span 0.14 eV, or 45% of r²SCAN+rVV10's value.", "zero_point_term_to_add_eV": {"r²SCAN+rVV10": 0.05}}, {"quantity": "reaction energy", "definition": "The energy of the products apart less that of the reactants apart. It's negative where the step releases energy. The surface after was relaxed from this path's end, and may not be in its lowest form.", "eV": {"r²SCAN+rVV10": 0.48, "CCSD(T) on a cluster": 0.52, "HSE06-D3(BJ)": 0.41, "rev-vdW-DF2": 0.48, "RPBE": 0.48, "ωB97M-V": 0.48}, "agreement": "The slab's 4 methods with dispersion agree on the sign, and span 0.07 eV, or 15% of r²SCAN+rVV10's value. RPBE, without dispersion, has the same sign as r²SCAN+rVV10.", "zero_point_term_to_add_eV": {"r²SCAN+rVV10": 0.03}}, {"quantity": "reaction energy before anything leaves", "definition": "The energy of the path's end less that of the reactants apart.", "eV": {"r²SCAN+rVV10": -0.06, "CCSD(T) on a cluster": 0.09, "HSE06-D3(BJ)": -0.12, "rev-vdW-DF2": -0.04, "RPBE": 0.25, "ωB97M-V": 0.04}, "agreement": "The slab's 4 methods with dispersion disagree on the sign, and span 0.16 eV. RPBE, without dispersion, has the opposite sign to r²SCAN+rVV10. CCSD(T) on a cluster has the opposite sign to r²SCAN+rVV10.", "zero_point_term_to_add_eV": {"r²SCAN+rVV10": 0.13}}, {"quantity": "desorption energy of what leaves", "definition": "The energy of the products apart less that of the path's end. It includes the surface's relaxation afterwards, and no barrier to it was searched for.", "eV": {"r²SCAN+rVV10": 0.54, "CCSD(T) on a cluster": 0.43, "HSE06-D3(BJ)": 0.53, "rev-vdW-DF2": 0.52, "RPBE": 0.23, "ωB97M-V": 0.44}, "agreement": "The slab's 4 methods with dispersion agree on the sign, and span 0.10 eV, or 19% of r²SCAN+rVV10's value. RPBE, without dispersion, has the same sign as r²SCAN+rVV10.", "zero_point_term_to_add_eV": {"r²SCAN+rVV10": -0.1}}], "notes": ["A separate search over sites and conformers found no product of this equation alone that lies more than 0.05 eV below this path's.", "The first search's path had its top at +0.70 eV from the reactants apart in r²SCAN+rVV10, and a saddle at which none of the step's bonds was clearly changing. So the search was repeated from another seed. That gave a path whose saddles and end reach +0.70 eV, and whose reaction energy, with any further reactions, is +0.48 eV. It was less sound or not clearly better, so this record gives the first. The first's reaction energy is +0.48 eV.", "No rate is given, since the barrier or the vibrations that were calculated don't support one."], "states": {"about": "All of these are r²SCAN+rVV10's, unless a key names another method. An atom's number is its place in the cell, and a bonded neighbour is any atom within about 1.3 times the sum of the covalent radii, which at a saddle can be a mere contact. Energies count from the surface before the step, with any arriving gas far away. An imaginary wavenumber is from DFT's curvature along a direction that the optimiser's model gave, so its size is a lower limit. Stiff vibrations are the harmonic ones above 1300 cm⁻¹, of the atoms around the reacting bonds alone. A slab's gap and edges are those of the whole thin slab at its k-points, surface states and underside included, so they aren't the material's own. Where a molecule has no bound empty level, its LUMO is a state of its box. The dipole is the whole cell's, and is positive where its positive end is on top.", "in_order": [{"state": "the surface before the step", "is": "a minimum", "lengths_Å": {"Si85–O120": 1.64}, "stiff_vibrations_per_cm": [3459, 3601], "bonded_neighbours_Å": {"Si85": "O140 1.62, O78 1.62, O77 1.62, O120 1.64", "O120": "H127 0.97, Si85 1.64"}, "bader_charges_e": {"Si85": 3.35, "O120": -1.47}, "gap_eV": {"r²SCAN+rVV10": 6.47, "HSE06-D3(BJ)": 7.65}, "band_edges_from_the_vacuum_eV": {"r²SCAN+rVV10": {"highest_filled": -8.38, "lowest_empty": -1.91}, "HSE06-D3(BJ)": {"highest_filled": -9.3, "lowest_empty": -1.64}}, "dipole_e_Å": -0.06}, {"state": "the arriving gas", "is": "a molecule of HCl", "lengths_Å": {"Cl148–H149": 1.28}, "stiff_vibrations_per_cm": [2974], "bonded_neighbours_Å": {"Cl148": "H149 1.28", "H149": "Cl148 1.28"}, "bader_charges_e": {"Cl148": -0.29, "H149": 0.29}, "homo_lumo_gap_eV": {"r²SCAN+rVV10": 7.77, "HSE06-D3(BJ)": 8.29}}, {"state": "the adsorbed complex", "is": "a minimum off the path, the lowest that was found with the gas whole, which may lie at another site", "energy_eV": -0.31, "lengths_Å": {"Cl148–H149": 1.34, "H149–O140": 1.62, "Cl148–H129": 2.13}, "stiff_vibrations_per_cm": [2232, 3280, 3591], "bonded_neighbours_Å": {"H129": "O122 0.98", "O140": "H147 0.99, Si85 1.62", "Cl148": "H149 1.34", "H149": "Cl148 1.34"}, "bader_charges_e": {"H129": 0.63, "O140": -1.49, "Cl148": -0.45, "H149": 0.43, "sum over the atoms from the gas": -0.02}, "gap_eV": {"r²SCAN+rVV10": 6.36, "HSE06-D3(BJ)": 7.35}, "dipole_e_Å": -0.18}, {"state": "the path's start", "is": "a minimum", "energy_eV": -0.15, "lengths_Å": {"Si85–Cl148": 3.84, "O120–H149": 1.55, "Cl148–H149": 1.36, "Si85–O120": 1.65}}, {"state": "the saddle", "is": "a saddle", "energy_eV": 0.7, "lengths_Å": {"Si85–Cl148": 2.15, "O120–H149": 0.97, "Cl148–H149": 2.43, "Si85–O120": 2.11}, "angles_deg": {"H149–Cl148–Si85": 69, "O120–Si85–Cl148": 80, "Cl148–H149–O120": 98, "Si85–O120–H149": 110}, "imaginary_wavenumber_per_cm": 55, "stiff_vibrations_per_cm": [1660, 3304, 3437, 3781], "bonded_neighbours_Å": {"Si85": "O140 1.62, O78 1.64, O77 1.65, O120 2.11, Cl148 2.15", "O120": "H149 0.97, H127 0.99, Si85 2.11", "Cl148": "Si85 2.15", "H149": "O120 0.97"}, "bader_charges_e": {"Si85": 3.28, "O120": -1.26, "Cl148": -0.77, "H149": 0.61}, "gap_eV": {"r²SCAN+rVV10": 6.22, "HSE06-D3(BJ)": 7.26}, "dipole_e_Å": 0.12}, {"state": "the path's end", "is": "a minimum", "energy_eV": -0.06, "lengths_Å": {"Si85–Cl148": 2.06, "O120–H149": 0.98, "Cl148–H149": 5.45, "Si85–O120": 5.53}, "stiff_vibrations_per_cm": [1637, 3044, 3442, 3864], "bonded_neighbours_Å": {"Si85": "O140 1.61, O78 1.61, O77 1.61, Cl148 2.06", "O120": "H127 0.96, H149 0.98", "Cl148": "Si85 2.06", "H149": "O120 0.98"}, "bader_charges_e": {"Si85": 3.29, "O120": -1.2, "Cl148": -0.78, "H149": 0.64}, "gap_eV": {"r²SCAN+rVV10": 6.27, "HSE06-D3(BJ)": 7.45}, "dipole_e_Å": 0.2}, {"state": "the surface after the step", "is": "a minimum", "lengths_Å": {"Si85–Cl148": 2.05}, "stiff_vibrations_per_cm": [3325], "bonded_neighbours_Å": {"Si85": "O78 1.61, O140 1.61, O77 1.61, Cl148 2.05", "Cl148": "Si85 2.05"}, "bader_charges_e": {"Si85": 3.29, "Cl148": -0.77}, "gap_eV": {"r²SCAN+rVV10": 6.29, "HSE06-D3(BJ)": 7.48}, "band_edges_from_the_vacuum_eV": {"r²SCAN+rVV10": {"highest_filled": -8.18, "lowest_empty": -1.89}, "HSE06-D3(BJ)": {"highest_filled": -9.1, "lowest_empty": -1.62}}, "dipole_e_Å": -0.05}, {"state": "the leaving gas", "is": "a molecule of H₂O", "lengths_Å": {"O120–H149": 0.96}, "stiff_vibrations_per_cm": [1642, 3810, 3912], "bonded_neighbours_Å": {"O120": "H149 0.96, H127 0.96", "H149": "O120 0.96"}, "bader_charges_e": {"O120": -1.14, "H149": 0.57}, "homo_lumo_gap_eV": {"r²SCAN+rVV10": 7.22, "HSE06-D3(BJ)": 7.97}}]}, "structures": {"about": "Positions in Å of the reacting groups and the atoms that hold them, with the vacuum along +z. The minima and saddles are r²SCAN+rVV10's. The slab is periodic in its plane, so two bonded atoms may be printed a cell apart.", "the path's start": "O77 -4.89 10.09 13.04; O78 -2.72 11.32 13.81; Si85 -3.88 10.31 14.28; O120 -4.75 10.92 15.54; H127 -5.69 11.13 15.38; O140 -3.04 9.04 14.83; Cl148 -3.10 12.53 17.32; H149 -3.93 11.77 16.53", "the saddle": "O77 -5.02 10.16 13.26; O78 -2.67 10.91 13.53; Si85 -3.85 10.21 14.43; O120 -5.46 9.68 15.68; H127 -6.33 10.06 15.37; O140 -3.06 8.88 14.89; Cl148 -3.56 11.62 16.03; H149 -5.32 10.03 16.57", "the path's end": "O77 -4.90 10.03 13.13; O78 -2.71 11.32 13.77; Si85 -3.81 10.27 14.30; O120 -5.39 5.73 17.02; H127 -5.60 6.21 17.82; O140 -2.95 9.02 14.82; Cl148 -4.80 11.08 15.91; H149 -6.16 5.82 16.42"}, "notes_on_the_results": {"doubts": ["At the saddle none of the step's own bonds is clearly forming or breaking: each is either well beyond a bond's length or little changed by the unstable mode, in which O134 moves most. So it's either a very loose saddle or that of another motion on the way, such as a group's turning. Values that rest on it are this path's, and a better path may lie lower."]}, "run_times": ["search for the step's paths with the learned potential PET-MAD and D3(BJ), 2 runs (149 atoms): 5,583 to 8,030 s each on 16 vCPUs (AMD EPYC).", "starts for a second search with the learned potential PET-MAD and D3(BJ), 2 runs (149 atoms): 535 to 663 s each on 8 vCPUs (AMD EPYC).", "searches for saddles and their ends with a learned potential, and not DFT, 2 runs (149 atoms): 18 to 63 s each on one shared H100.", "single points on a second search's paths with the learned potential PET-MAD and D3(BJ), 2 runs (149 atoms): 176 to 350 s each on 4 vCPUs (AMD EPYC).", "r²SCAN+rVV10 relaxation, with the learned potential PET-MAD choosing the steps, 15 runs (146 to 149 atoms): 34 to 243 s each on 16 vCPUs (AMD EPYC, Intel Xeon).", "r²SCAN+rVV10 single point, with a search for lower electronic states, 21 runs (146 to 149 atoms): 42 to 117 s each on 16 vCPUs (AMD EPYC, Intel Xeon).", "r²SCAN+rVV10 relaxation of a molecule in the DFT code, with the learned potential PET-MAD choosing the steps, 3 runs (2 to 3 atoms): 11 to 29 s each on 8 vCPUs (AMD EPYC).", "r²SCAN+rVV10 single point of a molecule in the DFT code, with a search for lower electronic states, 3 runs (2 to 3 atoms): 13 to 23 s each on 8 vCPUs (AMD EPYC).", "r²SCAN+rVV10 search for saddles and their ends in the DFT code, with the learned potential PET-MAD choosing the steps, 2 runs (149 atoms): 788 to 3,153 s each on 16 vCPUs (AMD EPYC).", "search for the lowest product with the learned potential PET-MAD and D3(BJ) (149 atoms): 370 s on 16 vCPUs (AMD EPYC).", "first guesses at the step's saddles with the learned potential PET-MAD and D3(BJ) (149 atoms): 376 s on 16 vCPUs (Intel Xeon).", "relaxations with a learned potential, and not DFT (146 atoms): 26 s on one shared H100.", "checks of the proposed structures with the learned potential PET-MAD and D3(BJ) (149 atoms): 40 s on 8 vCPUs (AMD EPYC).", "rev-vdW-DF2 single point of a molecule in the DFT code, with a search for lower electronic states, 3 runs (2 to 3 atoms): 9 to 14 s each on 8 vCPUs (AMD EPYC).", "RPBE single point of a molecule in the DFT code, with a search for lower electronic states, 3 runs (2 to 3 atoms): 6 to 8 s each on 8 vCPUs (AMD EPYC).", "HSE06-D3(BJ) single point of a molecule in the DFT code, with a search for lower electronic states, 3 runs (2 to 3 atoms): 10 to 15 s each on 8 vCPUs (AMD EPYC).", "ωB97M-V single point of a molecule in the DFT code, with a search for lower electronic states, 3 runs (2 to 3 atoms): 33 to 40 s each on 8 vCPUs (AMD EPYC).", "rev-vdW-DF2 single point, with a search for lower electronic states (147 atoms): 30 s on 16 vCPUs (AMD EPYC).", "RPBE single point, with a search for lower electronic states (147 atoms): 23 s on 16 vCPUs (AMD EPYC).", "HSE06-D3(BJ) single point, with a search for lower electronic states (147 atoms): 23 s on one H200.", "ωB97M-V single point, with a search for lower electronic states (147 atoms): 27 s on one H200.", "rev-vdW-DF2 single points on 4 structures in the DFT code, with a search for lower electronic states, 2 runs (149 atoms): 131 to 206 s each on 16 vCPUs (AMD EPYC).", "RPBE single points on 4 structures in the DFT code, with a search for lower electronic states, 2 runs (149 atoms): 83 to 192 s each on 16 vCPUs (AMD EPYC, Intel Xeon).", "HSE06-D3(BJ) single points on 4 structures in the DFT code, with a search for lower electronic states (149 atoms): 61 s on one H200.", "ωB97M-V single points on 4 structures in the DFT code, with a search for lower electronic states (149 atoms): 100 s on one H200.", "r²SCAN+rVV10 force constants by finite differences in the DFT code, 8 runs (146 to 149 atoms): 413 to 988 s each on 16 vCPUs (AMD EPYC, AMD EPYC 9755, Intel Xeon 6975P-C).", "r²SCAN+rVV10 force constants by finite differences in the DFT code, 3 runs (2 to 3 atoms): 27 to 74 s each on 8 vCPUs (AMD EPYC, Intel Xeon).", "HSE06-D3(BJ) single points on 4 structures in the DFT code, with a search for lower electronic states (149 atoms): 61 s on one H100.", "ωB97M-V single points on 4 structures in the DFT code, with a search for lower electronic states (149 atoms): 109 s on one H100.", "single points of a molecule or a capped cluster in HSE06-D3(BJ), ωB97M-V, r²SCAN+rVV10, in a triple-zeta basis, in the DFT code, 7 runs (2 to 11 atoms): 3 to 6 s each on 8 vCPUs (AMD EPYC).", "CCSD(T) of a molecule or a capped cluster in a triple-zeta basis, with MP2 in a quadruple-zeta one, in the DFT code, 4 runs (2 to 9 atoms): 3 to 25 s each on 8 vCPUs (AMD EPYC).", "CCSD(T) of a molecule or a capped cluster in a triple-zeta basis, with MP2 in a quadruple-zeta one, in the DFT code, 3 runs (11 atoms): 15 to 16 s each on 16 vCPUs (AMD EPYC)."]}